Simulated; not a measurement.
{"material": "amorphous SiO₂/largely crystalline HfO₂ with an oxide layer of 75% Nb and 25% Th", "family": "dipole layers between amorphous silica and largely crystalline hafnia", "design": {"dopant": "Nb", "codopant": "Th", "share": 25}, "added_cations_1e14_per_cm2": {"Nb": 5.44, "Th": 1.81}, "method": "Learned potentials made this structure. NEP89 quenched the two films, and PET-MAD relaxed them, and then, with every mass set to 25 u, melted the middle of the stack at 5000 K, held it at 3200 K for 4.5 ps, cooled it to 1400 K in 9 ps and then to 100 K, and relaxed it. r²SCAN at 500 eV (PAW, Γ point, dipole correction) then relaxed it for up to 12 steps, towards 0.12 eV/Å. Atoms tagged 0 stayed where the potentials put them, and those tagged 2 moved as one body. The undoped stacks' and crystalline oxides' values were calculated beforehand in the DFT code, with the same PAW files. A threshold shift is the vacuum step of a blank, which is the same stack with a layer of HfO₂, less this stack's.", "check_against_measurements": "This method missed its check: for six elements, differences between mean shifts were 0.32 V off, where 0.25 was allowed and predicting no change gives 0.44. That supports a large change's direction, and not its size. The other quantities are unchecked. No measured shift was compared for Nb. No measured shift was compared for Th.", "limits": "There is no silicon channel, gate metal or fixed charge, and the layer was put at the interface by hand. The potentials have no explicit long-range electrostatics. PET-MAD's energies favour large dipoles more than r²SCAN's do, so it probably exaggerates differences between layers. The slab's free faces can set its gap. The melt's height is fixed by an assumed volume for each oxide, which the added thickness mostly repeats.", "note": "This is one small glass. Its step scatters from glass to glass by 0.6 to 1.2 V, depending on the layer, so only the mean of many is a prediction. A state's shares are as the DFT code divides it among the atoms, and another division would give other shares.", "zero_of_the_shifts": "The blank only adds HfO₂ to HfO₂, which should shift nothing, yet its vacuum step lies 0.26 ± 0.05 V from that of the stack with no layer, for an unknown cause. So the zero of these shifts is unsure by about that much, and those from the blank were mostly more negative than the measured ones. This layer's mean shift is negative from the blank and positive from the stack with no layer, so the calculation doesn't show which way it moves a threshold.", "threshold_shift_of_all_cells_V": {"mean": -0.131, "standard_error": 0.058, "cells": 126, "mean_from_the_stack_with_no_layer": 0.15}, "r2SCAN": {"vacuum_step_hafnia_less_silica_eV": -1.543, "slab_gap_eV": 3.514, "highest_filled_state_shares": {"O": 0.95, "Si": 0.0, "Hf": 0.04, "Nb": 0.0, "Th": 0.0}, "lowest_empty_state_shares": {"O": 0.29, "Si": 0.0, "Hf": 0.07, "Nb": 0.63, "Th": 0.01}, "threshold_shift_V": -0.282, "largest_force_left_eV_per_angstrom": 0.095, "dopants": {"Nb": {"effective_coordination_number": 4.67, "oxygen_bond_angstrom": 1.921, "share_of_its_oxygens_on_Si": 0.12, "share_of_its_oxygens_on_Hf": 0.52}, "Th": {"effective_coordination_number": 5.25, "oxygen_bond_angstrom": 2.324, "share_of_its_oxygens_on_Si": 0.17, "share_of_its_oxygens_on_Hf": 0.33}}, "Si_O_Si_bridges": 45, "oxygens_on_one_Si": 6, "O_O_bonds": 0}, "structure_from_the_learned_potentials": {"cell_angstrom": [10.5, 10.5, 30.0], "elements": "O Si O O O O O O Si Si O O O Si O O O Si O O Si O O O Si Si O Si Si Si Si O O O O O O Si Si O Si O Si O O O O O Si Si O O O Si O O O Si O O Si O Si O O Si Si O O O O O Hf O O O Hf O O O O O O O O O Hf O Hf O O O O O O O Hf O O O O O Hf O Hf O O O Hf O Hf Hf Hf O O O Hf O Hf Hf O O O Hf Hf O Hf O Hf O O Hf O O O Hf O Hf Hf Hf O Hf O O O O Nb O O Nb O O O O O Nb O O Nb Th Nb O O Nb O O O O O O Th", "tags": "110000110001111101010001101100011000100010010101110001001001010101101000212111222211222212122122111221111212222212121111211221222122111112122111111111111111111111111111111", "positions_angstrom": [[8.858, 2.992, 11.87], [0.756, 1.202, 9.422], [7.84, 9.416, 5.837], [8.157, 5.403, 7.626], [1.144, 0.239, 6.084], [3.814, 4.537, 5.824], [7.23, 8.763, 10.393], [6.983, 0.908, 9.725], [5.002, 1.686, 6.359], [2.759, 5.348, 6.787], [5.724, 2.92, 5.613], [6.264, 3.717, 14.894], [5.124, 10.153, 10.855], [5.501, 0.1, 12.42], [4.458, 4.156, 12.477], [4.809, 9.745, 13.637], [7.448, 3.324, 9.135], [8.401, 4.521, 11.58], [1.737, 1.59, 8.206], [2.649, 0.589, 13.087], [8.158, 5.497, 5.999], [0.932, 2.723, 5.886], [3.029, 6.828, 6.205], [9.035, 4.98, 10.122], [10.43, 8.172, 11.847], [9.995, 9.21, 8.889], [10.126, 8.426, 10.281], [10.446, 2.733, 11.748], [6.322, 9.556, 6.403], [4.019, 7.942, 6.821], [8.679, 4.283, 8.677], [5.072, 5.604, 10.222], [6.838, 4.623, 11.705], [1.177, 5.092, 6.686], [6.14, 9.698, 8.021], [0.122, 8.522, 5.841], [0.904, 9.282, 12.473], [4.744, 5.787, 8.683], [5.435, 4.437, 6.068], [9.903, 0.354, 8.939], [0.173, 5.406, 12.992], [5.652, 0.36, 5.743], [0.051, 3.935, 6.464], [0.744, 4.05, 12.286], [9.838, 3.474, 7.858], [5.233, 2.955, 10.279], [8.956, 8.503, 7.877], [1.614, 0.366, 10.531], [1.404, 0.28, 12.149], [6.255, 2.265, 9.232], [4.578, 7.365, 8.258], [5.369, 8.294, 5.989], [9.338, 4.465, 5.51], [7.451, 8.634, 12.037], [8.583, 6.984, 5.599], [2.973, 9.179, 6.73], [0.304, 2.55, 10.182], [1.333, 9.26, 6.688], [5.412, 1.902, 7.904], [0.265, 1.378, 12.542], [9.041, 8.372, 6.255], [7.085, 10.146, 12.624], [1.845, 1.586, 6.586], [6.555, 7.679, 12.964], [5.596, 4.886, 7.63], [5.358, 4.31, 11.173], [6.315, 9.929, 9.675], [3.397, 1.702, 6.176], [0.627, 6.752, 12.22], [3.217, 5.222, 8.37], [0.969, 8.95, 8.244], [6.674, 5.241, 5.369], [6.435, 7.801, 24.204], [4.522, 9.507, 16.318], [10.391, 6.062, 24.578], [6.721, 7.972, 17.633], [2.789, 0.829, 20.388], [1.127, 2.064, 20.446], [2.333, 9.558, 24.625], [5.138, 9.55, 24.574], [2.652, 4.303, 22.801], [10.432, 4.314, 22.614], [2.62, 3.191, 16.998], [6.231, 9.179, 20.403], [2.334, 6.052, 24.619], [7.908, 0.804, 22.814], [6.434, 0.801, 24.201], [7.58, 9.555, 24.631], [0.876, 4.863, 20.754], [10.438, 0.805, 22.618], [0.262, 3.879, 16.764], [10.384, 2.566, 24.568], [2.657, 0.803, 22.81], [2.591, 8.318, 15.168], [5.188, 7.795, 22.616], [7.91, 7.808, 22.82], [3.162, 10.357, 14.876], [10.252, 1.163, 18.305], [10.272, 8.441, 18.208], [5.181, 4.3, 22.608], [2.328, 2.557, 24.62], [8.709, 2.109, 15.931], [1.157, 2.919, 18.416], [3.526, 9.504, 20.99], [4.332, 1.927, 17.518], [10.44, 7.819, 22.625], [8.277, 7.637, 19.459], [7.904, 4.309, 22.808], [3.772, 6.052, 23.091], [7.575, 2.554, 24.62], [9.022, 6.058, 23.104], [1.184, 4.307, 24.198], [1.083, 10.014, 17.844], [5.187, 0.797, 22.613], [8.992, 2.594, 21.036], [5.137, 6.046, 24.57], [3.06, 7.773, 20.07], [2.475, 6.069, 16.801], [10.02, 7.909, 20.379], [8.094, 4.132, 19.925], [5.133, 2.553, 24.567], [4.57, 7.337, 18.796], [2.531, 8.596, 18.197], [1.19, 7.808, 24.208], [1.184, 0.807, 24.202], [3.785, 6.031, 20.957], [3.773, 9.554, 23.096], [7.58, 6.051, 24.629], [9.017, 2.558, 23.094], [6.446, 2.931, 20.511], [10.39, 9.566, 24.589], [3.768, 2.554, 23.09], [2.33, 4.205, 19.557], [7.922, 0.777, 19.421], [3.796, 2.518, 21.048], [6.253, 0.868, 20.549], [8.331, 9.865, 16.783], [6.43, 4.302, 24.196], [9.917, 0.881, 20.384], [9.026, 9.558, 23.108], [2.658, 7.806, 22.813], [4.702, 4.226, 20.261], [10.22, 4.129, 19.385], [9.406, 5.959, 20.986], [2.476, 1.132, 18.39], [8.34, 7.42, 15.545], [4.818, 3.067, 14.058], [1.06, 9.951, 20.048], [6.264, 1.3, 17.133], [6.35, 7.581, 19.52], [7.978, 3.363, 18.102], [8.965, 8.317, 12.488], [6.496, 5.595, 20.035], [4.146, 1.671, 15.393], [5.054, 6.973, 15.723], [8.626, 7.739, 17.359], [4.817, 3.574, 18.413], [0.504, 5.304, 14.578], [1.916, 4.618, 15.857], [6.404, 8.58, 15.011], [3.593, 7.769, 16.572], [9.174, 9.595, 21.059], [5.39, 1.657, 12.85], [8.061, 1.114, 17.387], [1.272, 6.826, 20.26], [1.57, 0.102, 16.061], [4.734, 0.843, 19.341], [9.039, 5.367, 12.825], [8.821, 5.888, 17.608], [3.239, 4.134, 14.678], [8.57, 4.275, 16.101]]}, "structure_after_r2SCAN": {"cell_angstrom": [10.5, 10.5, 30.0], "elements": "O Si O O O O O O Si Si O O O Si O O O Si O O Si O O O Si Si O Si Si Si Si O O O O O O Si Si O Si O Si O O O O O Si Si O O O Si O O O Si O O Si O Si O O Si Si O O O O O Hf O O O Hf O O O O O O O O O Hf O Hf O O O O O O O Hf O O O O O Hf O Hf O O O Hf O Hf Hf Hf O O O Hf O Hf Hf O O O Hf Hf O Hf O Hf O O Hf O O O Hf O Hf Hf Hf O Hf O O O O Nb O O Nb O O O O O Nb O O Nb Th Nb O O Nb O O O O O O Th", "tags": "110000110001111101010001101100011000100010010101110001001001010101101000212111222211222212122122111221111212222212121111211221222122111112122111111111111111111111111111111", "positions_angstrom": [[8.784, 2.988, 11.825], [0.736, 1.218, 9.404], [7.84, 9.416, 5.837], [8.157, 5.403, 7.626], [1.144, 0.239, 6.084], [3.814, 4.537, 5.824], [7.275, 8.786, 10.332], [6.958, 0.909, 9.752], [5.002, 1.686, 6.359], [2.759, 5.348, 6.787], [5.724, 2.92, 5.613], [5.96, 3.538, 14.816], [5.06, 10.056, 10.735], [5.345, -0.038, 12.318], [4.31, 4.064, 12.392], [4.574, 9.536, 13.423], [7.448, 3.324, 9.135], [8.304, 4.511, 11.545], [1.737, 1.59, 8.206], [2.597, 0.692, 13.0], [8.158, 5.497, 5.999], [0.932, 2.723, 5.886], [3.029, 6.828, 6.205], [8.981, 5.003, 10.121], [10.402, 8.217, 11.86], [9.995, 9.21, 8.889], [10.131, 8.449, 10.29], [10.375, 2.748, 11.704], [6.322, 9.556, 6.403], [4.019, 7.942, 6.821], [8.679, 4.283, 8.677], [5.057, 5.603, 10.224], [6.747, 4.554, 11.737], [1.177, 5.092, 6.686], [6.14, 9.698, 8.021], [0.122, 8.522, 5.841], [0.896, 9.316, 12.498], [4.744, 5.787, 8.683], [5.435, 4.437, 6.068], [9.903, 0.354, 8.939], [0.057, 5.426, 12.953], [5.652, 0.36, 5.743], [0.051, 3.935, 6.464], [0.64, 4.076, 12.251], [9.838, 3.474, 7.858], [5.194, 2.951, 10.23], [8.956, 8.503, 7.877], [1.577, 0.364, 10.501], [1.343, 0.323, 12.105], [6.25, 2.264, 9.228], [4.578, 7.365, 8.258], [5.369, 8.294, 5.989], [9.338, 4.465, 5.51], [7.419, 8.586, 11.965], [8.583, 6.984, 5.599], [2.973, 9.179, 6.73], [0.278, 2.569, 10.153], [1.333, 9.26, 6.688], [5.412, 1.902, 7.904], [0.174, 1.386, 12.493], [9.041, 8.372, 6.255], [6.922, 10.031, 12.62], [1.845, 1.586, 6.586], [6.522, 7.53, 12.754], [5.596, 4.886, 7.63], [5.28, 4.28, 11.151], [6.314, 9.924, 9.642], [3.397, 1.702, 6.176], [0.55, 6.777, 12.225], [3.217, 5.222, 8.37], [0.969, 8.95, 8.244], [6.674, 5.241, 5.369], [6.107, 7.562, 23.914], [4.258, 9.295, 16.12], [10.063, 5.824, 24.287], [6.446, 7.738, 17.359], [2.487, 0.584, 20.126], [0.816, 1.801, 20.17], [2.005, 9.32, 24.334], [4.81, 9.312, 24.283], [2.324, 4.065, 22.51], [10.104, 4.076, 22.324], [2.356, 2.938, 16.797], [5.924, 8.92, 20.143], [2.006, 5.814, 24.328], [7.58, 0.566, 22.523], [6.106, 0.563, 23.91], [7.252, 9.316, 24.34], [0.56, 4.632, 20.471], [10.111, 0.567, 22.327], [0.0, 3.636, 16.502], [10.056, 2.327, 24.278], [2.33, 0.565, 22.519], [2.351, 8.08, 14.944], [4.861, 7.557, 22.325], [7.582, 7.57, 22.529], [2.926, 10.114, 14.685], [9.948, 0.914, 18.012], [9.999, 8.192, 17.923], [4.853, 4.062, 22.317], [2.0, 2.319, 24.329], [8.422, 1.89, 15.632], [0.858, 2.658, 18.157], [3.191, 9.251, 20.706], [4.072, 1.683, 17.307], [10.112, 7.581, 22.334], [7.987, 7.422, 19.186], [7.576, 4.071, 22.517], [3.444, 5.814, 22.8], [7.247, 2.316, 24.329], [8.694, 5.82, 22.813], [0.856, 4.068, 23.907], [0.799, 9.774, 17.562], [4.859, 0.558, 22.322], [8.672, 2.341, 20.748], [4.809, 5.808, 24.279], [2.767, 7.526, 19.772], [2.316, 5.822, 16.666], [9.737, 7.692, 20.099], [7.803, 3.887, 19.621], [4.805, 2.315, 24.276], [4.29, 7.107, 18.489], [2.241, 8.378, 17.94], [0.862, 7.57, 23.917], [0.857, 0.569, 23.912], [3.498, 5.798, 20.664], [3.446, 9.315, 22.806], [7.252, 5.813, 24.338], [8.69, 2.32, 22.804], [6.146, 2.687, 20.238], [10.062, 9.328, 24.298], [3.44, 2.316, 22.799], [2.009, 3.964, 19.291], [7.631, 0.526, 19.126], [3.474, 2.288, 20.761], [5.994, 0.623, 20.275], [8.065, 9.609, 16.47], [6.102, 4.064, 23.905], [9.601, 0.631, 20.098], [8.698, 9.32, 22.818], [2.33, 7.568, 22.522], [4.417, 3.987, 19.988], [9.918, 3.864, 19.121], [9.103, 5.728, 20.696], [2.182, 0.867, 18.135], [8.052, 7.076, 15.325], [4.557, 2.875, 13.924], [0.719, 9.698, 19.775], [6.004, 1.026, 16.896], [6.058, 7.342, 19.237], [7.694, 3.099, 17.814], [8.933, 8.389, 12.485], [6.207, 5.351, 19.741], [3.918, 1.442, 15.231], [4.802, 6.77, 15.448], [8.36, 7.459, 17.116], [4.565, 3.35, 18.146], [0.33, 5.3, 14.535], [1.685, 4.396, 15.704], [6.177, 8.382, 14.814], [3.356, 7.517, 16.347], [8.841, 9.355, 20.776], [5.25, 1.515, 12.74], [7.806, 0.873, 17.082], [0.979, 6.59, 19.971], [1.294, -0.113, 15.791], [4.452, 0.595, 19.103], [8.928, 5.371, 12.782], [8.565, 5.619, 17.414], [2.908, 3.869, 14.451], [8.302, 4.063, 15.824]]}, "run_times": ["melt and quench of 2 cells with the learned potential PET-MAD, 64 runs (171 atoms): 2,318 to 5,538 s each on 4 vCPUs (AMD EPYC, Intel Xeon).", "r²SCAN relaxation, 128 runs (171 atoms): 137 to 704 s each on 16 vCPUs (AMD EPYC, Intel Xeon).", "HSE06 single point, 4 runs (171 atoms): 494 to 1,164 s each on 16 vCPUs (AMD EPYC, Intel Xeon)."]}